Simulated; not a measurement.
{"formula": "Gd3YAl4O12", "space_group": "Pm", "property": "band gap", "method": {"name": "HSE06, without phonons or spin–orbit coupling", "program": "dft", "known_error": "In our tests on 19 crystals other than halides to which it gave over 6 eV, HSE06 missed the measured gap, mostly an edge of absorption, by 0.65 eV on average, and was usually too narrow."}, "notes": ["Whether the gap is direct is left open, since the calculated cell is nearly 2 copies of a smaller one, whose bands it folds together.", "HSE06 with spin–orbit coupling isn't set up here for magnets.", "The remaining notes are on the crystal's structure and ground state.", "r²SCAN can choose the wrong magnetic order, or give one to a crystal that really has none."], "caution": "The crystal's structure or ground state is in some doubt; see the notes after the results.", "structure": {"cell": {"a": 5.231, "b": 7.429, "c": 5.313, "beta": 90.11}, "sites": [["Gd", "1a", 0, 0, 0], ["Gd", "1a", 0.4805, 0, 0.4984], ["Gd", "1b", 0.5, 0.5, 0.5834], ["Y", "1b", 0.9805, 0.5, 0.0882], ["Al", "2c", 0.4904, 0.251, 0.041], ["Al", "2c", 0.991, 0.2508, 0.5419], ["O", "1a", 0.5653, 0, 0.0556], ["O", "1a", 0.9153, 0, 0.558], ["O", "1b", 0.0658, 0.5, 0.5207], ["O", "1b", 0.4092, 0.5, 0.0256], ["O", "2c", 0.2039, 0.2107, 0.254], ["O", "2c", 0.2785, 0.2105, 0.7532], ["O", "2c", 0.7052, 0.2907, 0.3271], ["O", "2c", 0.7798, 0.2932, 0.8306]], "relaxed_in": "r²SCAN", "starting_structure": "a guess, made by putting other elements into another crystal's structure, and relaxing or resizing it with learned potentials"}, "values": {"band_gap_eV": 6.92, "gap_type": null, "least_direct_gap_eV": null, "band_gap_with_spin_orbit_eV": null}, "ground_state": {"method": "r²SCAN", "program": "dft", "energy_above_hull_meV_per_atom": 2, "band_gap_eV": 4.89, "magnetic_order": "ferrimagnetic", "kind_of_order_is_decided_in_this_method": false}, "notes_on_the_results": {"notes": ["The remaining notes are on the crystal's structure and ground state.", "The magnetic order is undecided, since the lowest states are too close to rank with confidence."]}, "run_times": {"this_property": ["HSE06 single point with band energies (20 atoms, 24 k-points, bands at 7 k-points, spin-polarised): 61 s on 16 vCPUs (Intel Xeon)."]}}